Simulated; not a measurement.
{"step": "Ru(cymene)* → Ru(cyclo[C(CH(CH2)(CH3))CHCHC(CH3)CHCH])* + H*", "abbreviations": {"cymene": "p-cymene, C10H14"}, "face": "Ru(10-15)", "about": "Part of a network of reactions for the thermal atomic layer deposition of Ru on itself. The slab was cut from the crystal at rev-vdW-DF2's lattice (a = 2.711, c = 4.276 Å), and is 7.2 Å thick, with its lowest 50% of atoms held. It has narrow (0001) terraces, between steps of both close-packed sorts. In rev-vdW-DF2's tests of this slab with Cl, CO and an adatom, a finer k-mesh than the energies' moved an energy of adsorption by up to 0.01 eV (0.6%), a wider cell (where the site was the same) by 0.01 eV (0.6%), and more held layers by 0.13 eV (7.0%), where the percentages are of those energies' mean size.", "method": "Plane-wave PAW DFT in our DFT code. rev-vdW-DF2 made the structures and vibrations, from starts that learned potentials proposed, and r²SCAN+rVV10, optB88-vdW and RPBE are single points on those structures. optB88-vdW is close kin to rev-vdW-DF2, so their agreement shows little, and RPBE has no dispersion, so it binds large fragments too weakly. A star marks what is adsorbed. Each fragment is alone in its cell on a clean face, where a film that grows is crowded and rough. Energies are electronic, with no zero-point energy unless they say so. The slab is Ru100, with its lowest 50 atoms held, in a cell of 1.69 nm² by 25 Å, with a dipole correction. Its k-mesh is 2×2 shifted for structures and 2×2 shifted for energies, which are extrapolated from a Gaussian smearing of 0.2 eV. Each energy had a search for lower electronic states. rev-vdW-DF2's also tested for a magnet, and the other methods have spin only where it found one. Wavenumbers are with the slab held still, so by the reduced mass the stretch of a bond to one of its atoms is too low, by up to about half where that atom is much the lighter. Reactants and products are each at their lowest found, and apart, from runs that aren't among those timed here. Atoms count as bonded within 1.22 times the sum of their covalent radii plus 0.1 Å, and hollows of different stacking aren't told apart.", "search": "The learned potential PET-MAD began 18 scans and 40 guesses with the bonds half made, and refined the lowest, which it also tried at 24 other places. Another learned potential climbed from 32 copies of the lowest tops. DFT tried 3 of the lowest paths, and a lower one may exist. Moves between sites and conformers are taken to be faster than the step. One calculator jumped between all these structures, which is the likely cause of any warning on its trajectory's energy.", "known_errors": ["Against 15 barriers of small molecules on Ru, Rh, Ir and NiAl, derived from measurements (three are those of functionals that match molecular beams, one of them RPBE), the mean absolute error was 0.41 eV (46% of the mean size) in rev-vdW-DF2, 0.50 (55%) in r²SCAN+rVV10, 0.35 (39%) in optB88-vdW and 0.16 (18%) in RPBE. On average rev-vdW-DF2 put the 7 from the gas 0.56 eV (77%) too low, the 5 splittings on the surface 0.29 eV (31%) too low and the 3 recombinations 0.28 eV (22%) too high. In rev-vdW-DF2, 29 differences between them of over 0.2 eV (0.87 on average) were 58% off, and 86% had the right sign. So rev-vdW-DF2 missed our pass mark (0.2 eV and 25%, with differences under 50% off and 85% right in sign). RPBE met it. Trends between faces are barely tested. No measured case had a halogen, a precursor or a large ligand, or was on Mo or a silicide.", "In all 26 whole reactions that were checked against tabulated enthalpies (of metal halides, carbonyls and RuO₄), all four methods put the way from the gaseous precursor to the film too far uphill, by a mean 1.6 to 1.9 eV a molecule (47% to 57% of the mean size). Their spread doesn't show this error, and how it's shared among the steps is unknown.", "A random 162 steps were searched again on PET-MAD alone, about three times as hard and from another seed. In rev-vdW-DF2 its top was over 0.1 eV lower (about 14% of a typical barrier) in 24, and that much higher in 11. Only 10 of the lower ones were converged saddles that lead to the products, and those were at most 0.5 eV lower.", "As a test of the program alone, VASP made r²SCAN+rVV10 single points on the same structures for 1099 steps of smaller fragments without spin. Its barriers differed from our DFT code's by a mean 0.004 eV (0.6% of their mean size), and by at most 0.03."], "outcome": "The top is a saddle that was converged on DFT's forces, with a negative curvature along its mode. DFT relaxations from its two sides gave the structures before and after it. Those could stop at 0.05 eV/Å, so either may be a shelf and no true minimum.", "top_above_the_reactants_eV": {"rev-vdW-DF2": 0.41, "r²SCAN+rVV10": 0.46, "optB88-vdW": 0.45, "RPBE": 0.31, "range": "0.15 eV, 37% of their mean size (0.05 eV without RPBE)"}, "reaction_energy_eV": {"rev-vdW-DF2": -0.36, "r²SCAN+rVV10": -0.4, "optB88-vdW": -0.36, "RPBE": -0.36, "range": "0.04 eV, 11% of their mean size (0.04 eV without RPBE)", "signs": "agree"}, "rates": {"about": "By transition-state theory, at kT/h over the highest in free energy of the top and the two sides, with no tunnelling, diffusion or count of equivalent paths. Where two fragments meet, a constant is per site, and is to be multiplied by both coverages. The adsorbate's atoms vibrate harmonically on a rigid slab, with imaginary modes and those under 50 cm⁻¹ raised to that, which understates the entropy of what is loosely bound.", "°C": [200, 300, 400], "forward": {"rev-vdW-DF2_zero_point_change_to_the_top_eV": -0.14, "rev-vdW-DF2_prefactor_over_the_top_at_300_°C_per_s": "6.6e+12", "log10_rate_constant_per_s": {"rev-vdW-DF2": [9.9, 10.4, 10.9], "r²SCAN+rVV10": [9.4, 10.0, 10.5], "optB88-vdW": [9.5, 10.1, 10.6], "RPBE": [11.0, 11.3, 11.6], "range": [1.6, 1.3, 1.1], "range_without_RPBE": [0.5, 0.4, 0.4]}}, "backward": {"rev-vdW-DF2_zero_point_change_to_the_top_eV": 0.0, "rev-vdW-DF2_prefactor_over_the_top_at_300_°C_per_s": "1.1e+13", "log10_rate_constant_per_s": {"rev-vdW-DF2": [4.8, 6.3, 7.3], "r²SCAN+rVV10": [3.9, 5.5, 6.7], "optB88-vdW": [4.4, 5.9, 7.0], "RPBE": [5.9, 7.2, 8.1], "range": [2.0, 1.7, 1.4], "range_without_RPBE": [0.9, 0.8, 0.6]}}}, "in_rev-vdW-DF2": {"apart": {"Ru(cymene)*": "Ru to 5 Ru; C to 1 Ru (×5)", "Ru(cyclo[C(CH(CH2)(CH3))CHCHC(CH3)CHCH])*": "Ru to 5 Ru; C to 1 Ru (×5)", "H*": "H to 2 Ru"}, "along_the_path": {"before": {"eV_against_the_top_on_the_structures_mesh": -0.34, "parting_C14–H17_Å": 1.14, "bonded": "Ru to 5 Ru; C to 1 Ru (×4); H to 1 Ru"}, "top": {"eV_against_the_top_on_the_structures_mesh": 0.0, "parting_C14–H17_Å": 1.49, "bonded": "Ru to 5 Ru; C to 1 Ru (×5); H to 1 Ru"}, "after": {"eV_against_the_top_on_the_structures_mesh": -0.51, "parting_C14–H17_Å": 2.98, "bonded": "Ru to 5 Ru; C to 1 Ru (×5); H to 1 Ru"}}, "at_the_top": {"bonds_to_the_slab_Å": {"Ru1–Ru(s)": [2.46, 2.49, 2.52, 2.75, 2.79], "C6–Ru(s)": [2.3], "C11–Ru(s)": [2.21], "C14–Ru(s)": [2.26], "H17–Ru(s)": [1.72], "C22–Ru(s)": [2.29], "C24–Ru(s)": [2.23]}, "own_bonds_Å": {"C2–C6": 1.51, "Ru1–C7": 2.17, "C6–C7": 1.46, "Ru1–C9": 2.31, "C7–C9": 1.43, "C9–C11": 1.45, "C11–C12": 1.53, "C12–C14": 1.54, "C12–C18": 1.54, "C11–C22": 1.43, "C6–C24": 1.43, "C22–C24": 1.46}, "bader_charge_e": -0.33, "bader_charges_e": {"Ru1": 0.11, "C2": 0.01, "C6": -0.07, "C7": -0.13, "C9": -0.11, "C11": -0.08, "C12": 0.09, "C14": -0.17, "C18": 0.02, "C22": -0.11, "C24": -0.11}, "work_function_eV": {"clean": 4.87, "with_it": 4.07}, "d_band_centre_of_the_bonded_atoms_when_clean_eV": -1.43, "largest_move_of_a_slab_atom_Å": 0.1, "wavenumbers_cm-1": "908i 54 72 81 114 125 151 165 168 194 207 209 237 272 302 315 336 355 376 424 457 494 536 580 584 643 664 736 743 764 793 840 849 867 935 950 967 990 1012 1026 1037 1089 1113 1130 1154 1179 1237 1271 1277 1319 1340 1344 1348 1392 1393 1412 1416 1435 1441 1442 1455 1719 2824 2909 2916 2938 2941 2979 2984 3007 3012 3032 3044 3054 3057", "structure_Å": "Ru1 0.00 0.00 0.52; C2 2.93 -1.58 2.63; H3 3.05 -1.60 3.73; H4 3.95 -1.74 2.21; H5 2.28 -2.42 2.35; C6 2.35 -0.26 2.18; C7 0.95 0.00 2.47; H8 0.38 -0.77 3.01; C9 0.42 1.32 2.37; H10 -0.60 1.50 2.74; C11 1.27 2.47 2.13; C12 0.84 3.84 2.66; H13 1.65 4.54 2.40; C14 -0.47 4.35 2.04; H15 -1.19 3.56 1.78; H16 -0.98 5.01 2.76; H17 -0.60 5.58 1.20; C18 0.74 3.79 4.20; H19 1.67 3.41 4.64; H20 0.56 4.80 4.59; H21 -0.09 3.15 4.52; C22 2.65 2.21 1.85; H23 3.35 3.04 1.93; C24 3.20 0.86 1.89; H25 4.27 0.76 2.04; Ru(s) 0.78 -1.19 -1.53; Ru(s) -0.60 1.35 -1.52; Ru(s) -1.91 -1.01 -0.67; Ru(s) 2.69 -0.05 -0.08; Ru(s) 1.40 2.34 -0.07; Ru(s) 0.17 4.73 -0.09"}}, "notes": ["Whatever has over nine atoms other than H is in a wider cell than the rest. Each energy is taken against its own cell's clean slab."], "doubts": ["Some of these results are doubtful; see the notes after them."], "notes_on_the_results": {"doubts": ["Ru(cymene)* has a ring that lies on the slab, and holds its Ru by only one carbon, so it's well on the way to splitting."]}, "run_times": ["a search for a fragment's poses with the learned potential PET-MAD (125 atoms): 1,445 s on 16 vCPUs (Intel Xeon).", "a search for a step's saddles with the learned potential PET-MAD (125 atoms): 1,346 s on 16 vCPUs (Intel Xeon).", "rev-vdW-DF2 search for a saddle and its ends in our DFT code, with the learned potential PET-MAD choosing the steps (125 atoms): 5,872 s on 16 vCPUs (Intel Xeon).", "rev-vdW-DF2 relaxation of a slab in our DFT code (100 atoms): 60 s on 16 vCPUs (AMD EPYC).", "rev-vdW-DF2 single point on a slab in our DFT code, with a search for lower electronic states, 3 runs (100 to 125 atoms): 44 to 732 s each on 16 vCPUs (AMD EPYC).", "r²SCAN+rVV10 single point on a slab in our DFT code, with a search for lower electronic states, 2 runs (100 to 125 atoms): 226 to 1,034 s each on 16 vCPUs (AMD EPYC, Intel Xeon).", "optB88-vdW single point on a slab in our DFT code, with a search for lower electronic states, 2 runs (100 to 125 atoms): 54 to 183 s each on 16 vCPUs (AMD EPYC, Intel Xeon).", "RPBE single point on a slab in our DFT code, with a search for lower electronic states, 2 runs (100 to 125 atoms): 59 to 68 s each on 16 vCPUs (AMD EPYC, Intel Xeon).", "searches for saddles and their ends with a learned potential, and not DFT (125 atoms): 29 s on one shared H100.", "rev-vdW-DF2 force constants of an adsorbate by finite differences in our DFT code, 5 runs (125 atoms): 1,249 to 4,686 s each on 16 vCPUs (AMD EPYC, Intel Xeon)."]}